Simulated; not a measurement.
{"formula": "LuSBr", "space_group": "Pmmn", "property": "quasiparticle band gap", "method": {"name": "G₀W₀ from r²SCAN, without phonons or spin–orbit coupling, but for the values that name the coupling", "program": "dft", "known_error": "In our tests on 44 semiconductors without heavy atoms, none an oxide, G₀W₀ from r²SCAN missed the measured band gap by 0.15 eV on average, and was more often too wide."}, "notes": ["For the gap with spin–orbit coupling, each band edge is moved as the coupling moves it in r²SCAN.", "Excitons absorb light below this gap: by some tens of meV in a covalent semiconductor, by up to several tenths of an eV in an oxide, and by 1 to 4 eV where molecular ions or separate groups, such as NO₂⁻ or VO₄³⁻, hold them.", "The DFT code gives the quasiparticle levels, and our own scripts extrapolate them in plane waves and k-points and interpolate them onto a denser mesh of k-points."], "caution": "The crystal's structure or ground state is in some doubt; see the notes after the results.", "structure": {"origin_choice": 2, "cell": {"a": 3.928, "b": 5.26, "c": 7.991}, "sites": [["Lu", "2a", 0.25, 0.25, 0.1355], ["S", "2b", 0.25, 0.75, 0.0922], ["Br", "2b", 0.25, 0.75, 0.6246]], "relaxed_in": "r²SCAN+rVV10", "starting_structure": "a calculated one from the Materials Project"}, "values": {"band_gap_eV": 4.62, "gap_type": "direct", "valence_top_at": "Γ", "conduction_bottom_at": "Γ", "least_direct_gap_eV": 4.62, "numerical_error_eV": 0.06, "quasiparticle_weight_at_valence_top": 0.79, "quasiparticle_weight_at_conduction_bottom": 0.81, "gap_between_the_same_states_in_r²SCAN_eV": 3.15, "gap_between_the_same_states_with_bare_exchange_eV": 10.5, "band_gap_with_spin_orbit_eV": 4.54, "least_direct_gap_with_spin_orbit_eV": 4.54}, "ground_state": {"method": "r²SCAN+rVV10", "program": "dft", "energy_above_hull_meV_per_atom": 0, "band_gap_eV": 3.11, "magnetic_order": "none"}, "notes_on_the_results": {"notes": ["G₀W₀ starts from r²SCAN without rVV10, whose gap on this structure is 3.15 eV.", "On 54 k-points, with the screening and the empty bands cut off at 100 eV, G₀W₀'s gap is an unconverged 4.45 eV. Extrapolating the mesh, from 32 and 54 points, changes that by 0.00 eV. Extrapolating the basis, by runs with harder PAW files and cutoffs of up to 260 eV on a coarser mesh, and by a remainder that is fitted to higher cutoffs in small cells, changes it by +0.16 eV. The numerical error is about ±0.06 eV, mostly from the basis.", "The remaining notes are on the crystal's structure and ground state.", "Learned potentials relaxed some other structures of this formula and put them higher, and DFT didn't calculate them, so one may still be lower."]}, "run_times": {"this_property": ["G₀W₀@r²SCAN quasiparticle energies with their ground state, 5 runs (6 atoms): from 15 s (4 k-points, 413 bands, 100 eV screening cutoff) to 2.6 min (4 k-points, 1,620 bands, 260 eV screening cutoff) on 4 vCPUs (Intel Xeon), summing to 5.3 min.", "G₀W₀@r²SCAN quasiparticle energies with their ground state (6 atoms, 54 k-points, 413 bands, 100 eV screening cutoff): 44 s on 16 vCPUs (Intel Xeon).", "r²SCAN+rVV10 single point with band energies (6 atoms, 48 k-points, bands at 20 k-points): 10 s on 4 vCPUs (Intel Xeon).", "r²SCAN single point, 2 runs (6 atoms): 5 s (48 k-points) and 9 s (240 k-points) on 4 vCPUs (AMD EPYC).", "r²SCAN single point with band energies, 2 runs (6 atoms, 48 k-points): 5 s (bands at 19 k-points) and 10 s (bands at 87 k-points) on 4 vCPUs (AMD EPYC).", "r²SCAN+SOC single point with band energies (6 atoms, 48 k-points, with a search for the band edges over many further k-points): 12 s on 16 vCPUs (Intel Xeon).", "Together these used 39 vCPU-minutes."]}}